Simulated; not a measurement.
{"formula": "FeMoO4F", "space_group": "P4/nmm", "property": "phonon spectrum", "method": {"name": "harmonic phonons by finite displacements in r²SCAN+U", "program": "Our DFT code for the forces and phonopy 4.13 for the interpolation, with our own scripts for the force constants and sums", "known_error": "In our tests of r²SCAN, 11 of 136 crystals with a measured structure had an imaginary mode, and in 7 crystals whose lowest mode was at 20i to 73i cm⁻¹, VASP's lay within 9 cm⁻¹ of it."}, "notes": ["The force constants are from frozen waves at 6 distinct wavevectors, on a superlattice that is at least 8 Å across.", "Its magnetic state has less symmetry than its space group, as has any distortion that comes with it, which can split modes, and where it makes two kinds of one named point, the softer is listed.", "The LO–TO splitting is from Born charges and ε∞ found by perturbation theory in our DFT code with PBEsol+U, on the crystal as relaxed in PBEsol+U, with a U of 3.5 eV on Fe and 4.38 eV on Mo, so the longitudinal modes and the highest frequency are less sure than the rest.", "The zone's boundary is listed only where a wave doubles the cell.", "The dispersion's lines are in the reciprocal axes of the conventional cell, and run from Γ up to the wave that doubles the primitive cell. A point with * is interpolated, which is least sure for the lowest branches, and can make a real mode imaginary. At ζ = 0 the longitudinal modes have their shift for that direction. On a superlattice under 10 Å across, a low mode with * can be off by half or more, as one was in our test of HfVGe. The moments make some equivalent directions unlike. Each line is only one of those, and its indices don't say which.", "A negative frequency is an imaginary one.", "The remaining notes are on the crystal's structure and ground state.", "In our tests on oxides, the gap in r²SCAN with a U missed measured ones by 0.5 eV on average, and was about as often too wide as too narrow.", "r²SCAN+U can choose the wrong magnetic order, or give one to a crystal that really has none."], "caution": "Some of these results are doubtful; see the notes after them.", "structure": {"origin_choice": 2, "cell": {"a": 6.872, "c": 4.021}, "sites": [["Fe", "2c", 0.25, 0.25, 0.26], ["Mo", "2a", 0.75, 0.25, 0], ["O", "8i", 0.25, 0.5373, 0.2455], ["F", "2c", 0.25, 0.25, 0.7497]], "relaxed_in": "r²SCAN+U (U = 2.5 eV on Fe and 2.7 eV on Mo)", "starting_structure": "a calculated one from the Open Quantum Materials Database"}, "values": {"has_imaginary_modes": true, "most_imaginary_frequency_cm-1": -66, "most_imaginary_at": "Γ", "highest_frequency_cm-1": 986, "optical_frequencies_at_gamma_cm-1": [-66, 77, 94, 94, 126, 151, 160, 160, 164, 164, 197, 197, 217, 218, 219, 289, 291, 292, 293, 298, 304, 343, 344, 345, 346, 353, 354, 373, 387, 418, 437, 767, 816, 816, 823, 823, 941, 957, 978], "frequencies_at_zone_boundary_cm-1": {"A": [-20, -19, 75, 75, 151, 151, 160, 160, 162, 163, 197, 199, 217, 218, 232, 233, 247, 247, 262, 262, 296, 296, 318, 319, 324, 326, 363, 363, 369, 372, 415, 415, 433, 433, 774, 775, 823, 823, 933, 934, 963, 963], "R": [34, 34, 95, 95, 104, 104, 111, 111, 174, 174, 176, 176, 224, 224, 233, 233, 250, 250, 291, 291, 298, 298, 317, 317, 330, 330, 348, 348, 371, 371, 395, 395, 458, 458, 793, 793, 808, 808, 912, 912, 969, 969], "Z": [38, 38, 38, 38, 107, 108, 123, 124, 124, 131, 131, 197, 197, 210, 211, 256, 269, 288, 293, 298, 301, 306, 309, 310, 327, 353, 355, 356, 363, 369, 370, 371, 482, 483, 785, 804, 805, 812, 812, 951, 951, 978], "X": [65, 65, 69, 69, 99, 99, 119, 119, 146, 146, 159, 159, 169, 169, 219, 219, 257, 257, 277, 277, 287, 287, 310, 310, 341, 341, 347, 347, 349, 349, 405, 405, 430, 430, 787, 787, 820, 820, 967, 967, 973, 973], "M": [86, 87, 98, 98, 104, 104, 116, 117, 148, 149, 158, 159, 186, 186, 232, 233, 249, 250, 272, 272, 273, 273, 299, 301, 331, 334, 356, 358, 359, 359, 407, 407, 444, 445, 784, 784, 800, 800, 974, 974, 984, 986]}, "dispersion_cm-1": {"(ζ, 0, 0)": {"ζ = 0": [-66, 0, 0, 0, 77, 94, 95, 126, 151, 160, 160, 164, 164, 197, 197, 218, 219, 256, 290, 292, 293, 298, 300, 304, 343, 344, 346, 353, 354, 373, 387, 414, 418, 437, 767, 816, 823, 823, 941, 957, 972, 978], "ζ = 1/4*": [-23, 34, 38, 73, 88, 88, 122, 125, 143, 149, 160, 162, 165, 183, 216, 218, 219, 256, 286, 288, 290, 299, 313, 314, 318, 344, 345, 349, 355, 366, 405, 406, 416, 439, 771, 810, 817, 822, 953, 961, 971, 979], "ζ = 1/2": [65, 65, 69, 69, 99, 99, 119, 119, 146, 146, 159, 159, 169, 169, 219, 219, 257, 257, 277, 277, 287, 287, 310, 310, 341, 341, 347, 347, 349, 349, 405, 405, 430, 430, 787, 787, 820, 820, 967, 967, 973, 973]}, "(ζ, ζ, 0)": {"ζ = 0": [-66, 0, 0, 0, 77, 94, 95, 126, 151, 160, 160, 164, 164, 197, 197, 217, 219, 256, 289, 292, 293, 298, 301, 304, 343, 344, 345, 353, 354, 373, 387, 415, 418, 437, 767, 816, 823, 823, 941, 957, 972, 978], "ζ = 1/4*": [43, 47, 72, 86, 100, 115, 117, 129, 137, 149, 155, 157, 169, 185, 221, 222, 223, 259, 276, 279, 286, 309, 309, 315, 325, 330, 339, 353, 363, 364, 407, 412, 419, 443, 772, 807, 810, 812, 964, 964, 972, 982], "ζ = 1/2": [86, 87, 98, 98, 104, 104, 116, 117, 148, 149, 158, 159, 186, 186, 232, 233, 249, 250, 272, 272, 273, 273, 299, 301, 331, 334, 356, 358, 359, 359, 407, 407, 444, 445, 784, 784, 800, 800, 974, 974, 984, 986]}, "(0, 0, ζ)": {"ζ = 0": [-66, 0, 0, 0, 77, 94, 95, 126, 160, 160, 164, 164, 176, 197, 197, 217, 218, 219, 289, 291, 292, 293, 298, 304, 343, 344, 345, 346, 353, 373, 387, 411, 437, 481, 767, 816, 816, 823, 823, 957, 972, 978], "ζ = 1/4*": [48, 48, 55, 94, 98, 98, 98, 115, 115, 142, 142, 196, 196, 205, 217, 218, 237, 246, 282, 294, 296, 302, 308, 308, 328, 346, 346, 359, 360, 364, 382, 406, 455, 484, 776, 810, 811, 817, 817, 953, 959, 981], "ζ = 1/2": [38, 38, 38, 38, 107, 108, 123, 124, 124, 131, 131, 197, 197, 210, 211, 256, 269, 288, 293, 298, 301, 306, 309, 310, 327, 353, 355, 356, 363, 369, 370, 371, 482, 483, 785, 804, 805, 812, 812, 951, 951, 978]}}, "density_of_states": {"bin_width_cm-1": 50, "percent_of_modes": [2, 9, 10, 10, 9, 12, 13, 8, 7, 2, 0, 0, 0, 0, 0, 4, 6, 1, 2, 7], "percent_imaginary": 0.3}, "mean_frequency_cm-1": null, "zero_point_energy_meV_per_atom": null, "vibrational_entropy_J_per_K_mol_atoms": null, "isochoric_heat_capacity_J_per_K_mol_atoms": null}, "ground_state": {"method": "r²SCAN+U", "program": "our DFT code", "energy_above_hull_meV_per_atom": 10, "magnetic_order": "antiferromagnetic"}, "notes_on_the_results": {"notes": ["There are imaginary modes at 2 of the 6 wavevectors that were calculated. The lowest calculated mode is 66i cm⁻¹ at Γ. It has 100% of its kinetic energy on O, and moves the atoms mostly perpendicular to c. O moves furthest. So the crystal would distort at 0 K, unless zero-point motion prevents it. Heat can make such a structure stable, which harmonic phonons can't show.", "The optical frequencies at Γ are without the shift of the longitudinal modes, which takes none above the highest.", "The sums over the modes don't count as values, since they need every mode to be real. With every imaginary mode, which is 0.3% of all, taken as a real one of the same size, the sums over the zone give a mean frequency of 364 cm⁻¹, a zero-point energy of 67.7 meV per atom, and at 298 K an entropy of 21.8 and a heat capacity of 19.0 J/(K·mol of atoms). The lowest gap in the spectrum runs from 484 to 767 cm⁻¹.", "The forces are those of its calculated antiferromagnetic order at 0 K."]}, "run_times": {"this_property": ["Our DFT code, r²SCAN+U single point, 53 runs (spin-polarised): from 16 s (28 atoms, 4×4×4 k-mesh) to 1.9 min (56 atoms, 32 k-points) on 16 vCPUs (AMD EPYC), summing to 55 min.", "Our DFT code, PBEsol+U single point (28 atoms, 3×3×3 k-mesh, spin-polarised): 17 s on 4 vCPUs (AMD EPYC).", "Our DFT code, PBEsol+U single point (28 atoms, 96 k-points, spin-polarised): 13 s on 16 vCPUs (AMD EPYC).", "Our DFT code, PBEsol+U relaxation (28 atoms, 3×3×3 k-mesh, spin-polarised, 5 steps): 14 s on 16 vCPUs (AMD EPYC).", "Our DFT code, PBEsol+U single point with band energies, 2 runs (28 atoms, 96 k-points, spin-polarised): 16 s (bands at 4 k-points) and 26 s (bands at 53 k-points) on 16 vCPUs (AMD EPYC).", "Our DFT code, PBEsol+U DFPT permittivity and Born charges with their ground state (28 atoms, 45 k-points, further k-points of its own for the field's response, spin-polarised): 76 s on 16 vCPUs (AMD EPYC).", "phonopy, phonon spectrum and thermal properties from given force constants (14 atoms): 3 s on 4 vCPUs (AMD EPYC).", "phonopy, phonon density of states from given force constants (14 atoms): 3 s on 4 vCPUs (Intel Xeon).", "phonopy, phonon dispersion from given force constants (14 atoms): 2 s on 4 vCPUs (AMD EPYC).", "Together these used 15 vCPU-hours."]}}